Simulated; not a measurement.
{"formula": "LaFe2GeC", "space_group": "Cmcm", "property": "magnetocrystalline anisotropy and orbital moments", "method": {"name": "r²SCAN with spin–orbit coupling, in the projected form, by second variation, summed by tetrahedra, without the spins' canting", "program": "dft", "known_error": "On 20 ferromagnetic metals in our tests, given their measured structures and orders, it had the measured easy direction for 16 and the anisotropy constant within a factor of two for 10, but another order can reverse its sign. r²SCAN has no unique form for spins that can tilt. On 60 random magnets with small cells, in the DFT code but with smearing, older PAW data and coarser k-meshes, the spin–orbit part in its multicollinear form, which we trust less, differed from the projected form's by a median of 21%, and had the other sign for 6."}, "notes": ["These values belong to the calculated collinear order, which may well not be the real one, and another order would have others.", "In the calculated order, spins are opposed in all of the Fe–Fe pairs at 2.79 Å and in none at 2.91 Å. The real crystal's pattern can be another.", "The anisotropy is for 0 K, and includes the dipolar energy. We haven't tested the orbital moments against measurements.", "The remaining notes are on the crystal's structure and ground state.", "r²SCAN puts the magnetic metals Cr, Fe and Co too low in energy beside many of their compounds, so one that has been made can seem unstable, most of all where that element is among its competing phases.", "r²SCAN can give a metal moments that are too large, or that the real one lacks, and can choose the wrong order."], "structure": {"cell": {"a": 3.936, "b": 11.142, "c": 7.278}, "sites": [["La", "4c", 0, 0.4512, 0.25], ["Fe", "8f", 0, 0.1615, 0.0586], ["Ge", "4c", 0, 0.7298, 0.25], ["C", "4a", 0, 0, 0]], "relaxed_in": "r²SCAN", "starting_structure": "a calculated one from the Alexandria database"}, "values": {"anisotropy_constant_MJ_per_m3": 0.72, "anisotropy_energy_meV_per_magnetic_atom": 0.18, "easy_axis": "b", "hard_axis": "c", "direction_is_clear_of_the_k_point_error": true, "orbital_moments_μB": {"spins along b": {"Fe": 0.064}, "spins along a": {"Fe": 0.04}}}, "ground_state": {"method": "r²SCAN", "program": "dft", "energy_above_hull_meV_per_atom": 109, "magnetic_order": "antiferromagnetic"}, "notes_on_the_results": {"notes": ["Spin–orbit coupling is added to the collinear state by second variation. In r²SCAN the spin moments within atomic spheres are Fe ±2.32 μB.", "The easiest direction is b. Spins along a cost 0.180 meV per magnetic atom more, and along c, the hardest, 0.349. The barrier between the first two is K = 0.72 MJ/m³, to within about 0.01 from the k-points and how they are summed.", "In meV per magnetic atom, the energy along a less that along b is made of +0.202 from spin–orbit coupling in second variation with smearing, −0.004 from removing the smearing and −0.018 from the dipolar fields between the atoms (without a sample's shape). Half the change in each element's spin–orbit energy is La +0.000, Fe +0.169, Ge +0.040, C −0.004. That splits what two elements cause together equally between them, and would add up to the first part if second order were exact.", "Orbital moments are means over a site's atoms, projected on orthogonalised (Löwdin) atomic orbitals, in second variation, and positive where parallel to the atom's spin.", "The dipolar part is summed over the spin density of the run without spin–orbit coupling. It leaves out each atom's field on itself, taking an atom to be all the points that lie nearest to it. With touching spheres as the atoms, it would be −0.026 meV per magnetic atom, in place of −0.018.", "In its projected form, r²SCAN sees the spin density only along the direction that is being tested, so a tilt of the spins away from that direction has no exchange field. Symmetry lets the spins cant when they lie along some of these directions. The projected form leaves out the energy of that canting, which can exceed the whole anisotropy, and reverse its sign.", "The finest k-mesh has 1,440 points. The directions' energies are summed on it by tetrahedra, which have no smearing but converge more slowly with the k-mesh. The density, the spin and orbital moments and the elements' shares have a Gaussian smearing of 0.1 eV. The PAW data and the cutoff, of 561 eV, are the defaults of the DFT code."]}, "run_times": {"this_property": ["r²SCAN single point (20 atoms, 180 k-points, spin-polarised): 31 s on 8 vCPUs (Intel Xeon).", "NumPy and SciPy, dipolar sum over the spin density: 8 s on 8 vCPUs (Intel Xeon).", "r²SCAN single point with force-theorem magnetic anisotropy, continued from the converged state (20 atoms, 180 k-points, 1,440-point k-mesh for the non-self-consistent bands, spin-polarised): 11 min on 8 vCPUs (Intel Xeon).", "Together these used 90 vCPU-minutes."]}}